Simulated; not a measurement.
{"formula": "Y2Au5Si3", "space_group": "Cmc2_1", "property": "plasma frequency and Fermi velocity", "method": {"name": "r²SCAN", "program": "The DFT code and BoltzTraP2 26.3.1", "known_error": "In our tests on 28 metals, its plasma frequencies missed the measured ones by 13% in the median and were mostly too high, most of all in the magnets Fe and FeSn, at 1.7 and 2.6 times the measured."}, "notes": ["BoltzTraP2 interpolated the bands from 1840 irreducible k-points. The sums over the Fermi surface are at 300 K, without spin–orbit coupling. The plasma frequency is Drude's, unscreened. All electrons are taken to have one mean free path λ, which isn't calculated. Correlations that make electrons heavier are left out."], "values": {"plasma_frequency_eV": 3.02, "rms_fermi_velocity_1e5_m_per_s": 5.36, "resistivity_times_mean_free_path_1e-16_ohm_m2": 30.0, "lowest_plasma_frequency_eV": 1.45, "highest_plasma_frequency_eV": 4.31, "resistivity_times_mean_free_path_along_best_axis_1e-16_ohm_m2": 15.6, "resistivity_times_mean_free_path_along_worst_axis_1e-16_ohm_m2": 122}, "structure": {"cell": {"a": 4.329, "b": 24.344, "c": 7.084}, "sites": [["Y", "4a", 0, 0.0203, 0], ["Y", "4a", 0, 0.3251, 0.0212], ["Au", "4a", 0, 0.1007, 0.3395], ["Au", "4a", 0, 0.1928, 0.8538], ["Au", "4a", 0, 0.2193, 0.2534], ["Au", "4a", 0, 0.3772, 0.5468], ["Au", "4a", 0, 0.4475, 0.1977], ["Si", "4a", 0, 0.1048, 0.6916], ["Si", "4a", 0, 0.2716, 0.5572], ["Si", "4a", 0, 0.4524, 0.7919]], "relaxed_in": "r²SCAN", "starting_structure": "a calculated one from the Alexandria database"}, "ground_state": {"method": "r²SCAN", "program": "dft", "energy_above_hull_meV_per_atom": 44, "magnetic_order": "none"}, "notes_on_the_results": {"notes": ["The plasma frequency is 4.31 eV along a, 2.58 along c and 1.45 along b, with a root mean square of 3.02. On their own k-mesh, these sums have 0.23 states per eV and atom at the Fermi level.", "The resistivity times λ is 15.6 × 10⁻¹⁶ Ω m² along a, 36.3 along c and 122 along b, with a harmonic mean of 30.0."]}, "run_times": {"this_property": ["r²SCAN single point with band energies, 10 runs (20 atoms, 120 k-points): from 47 s (bands at 62 k-points) to 3.4 min (bands at 320 k-points) on 16 vCPUs, summing to 18 min.", "BoltzTraP2, band interpolation and Boltzmann transport, 5 runs (20 atoms, 8 bands): from 3 s (62 irreducible k-points) to 16 s (1,840 irreducible k-points) on 4 vCPUs (AMD EPYC), summing to 31 s.", "Together these used 4.7 vCPU-hours."]}}